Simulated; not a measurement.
{"reaction": "Fe(iPr-amd)2 → Fe(iPr-amd) + iPr-amd", "what": "Loss of iPr-amd from bis(N,N'-diisopropylacetamidinato)iron as a radical, in the gas", "ligands": {"iPr-amd": "N,N'-diisopropylacetamidinato"}, "about": "Each species is calculated as one uncharged molecule in vacuum, in its lowest form found, whatever its form in a real solid, liquid or vapour. Molecules are chosen to fill series, and some have never been made.", "series": ["Loss of iPr-amd from M(iPr-amd)2 as a radical, in the gas", "Loss of X from FeX2 as a radical, in the gas"], "method": {"program": "The DFT code, in Gaussian basis sets, with all electrons and scalar relativity (X2C).", "structures": "Shapes, conformers and spins were searched with the learned potential OrbMol-v2. The lowest few of each spin were then relaxed in PBE0-D3(BJ), which also gave the harmonic vibrations. That used x2c-TZVPPall on C and H, and the energies' basis on other atoms.", "energies": "Single points on those structures, each with a search for lower electronic states, in x2c-TZVPPall (quadruple zeta from K on) with added diffuse functions, and with no counterpoise correction. Open shells are unrestricted, and so is a singlet where that lowers it. Each species has the spin that is lowest in ωB97M-V, which is the main method. ωB97M(2) is a double hybrid. Its second-order term can fail badly for a partly filled d shell, above all in the first row.", "thermal_terms": "An ideal gas at 1 bar, of rigid rotors with PBE0-D3(BJ)'s unscaled harmonic vibrations. The entropy of modes under about 100 cm⁻¹ is damped by Grimme's formula. Only one conformer counts, so entropies and free energies of floppy molecules are rough. All the methods share these terms, and the spin–orbit shift.", "charges_and_bond_orders": "Intrinsic charges and spin populations come from the DFT code's own form of intrinsic atomic orbitals, and bond orders are Wiberg–Mayer indices in similar orbitals.", "spin_orbit_coupling": "Only degenerate radicals' first-order lowering is counted, from their PBE0 orbitals, or for a free atom from the DFT code's built-in PBE atom."}, "check_against_measurements": "This reaction counts as unchecked, as the check had too few cases like it. On 30 measured transition metals' bond enthalpies (nearly all to F, Cl or methyl, and none of them to Zr or Hf), ωB97M-V is off by a mean of 18 kJ/mol (4.8%), and passes the marks that were set beforehand.", "check_of_the_search": "Of 139 random reactions that were searched again, with 2.5 times the effort and other random starts, 0 of 263 species and 2 of 32 saddles came out over 4 kJ/mol lower. The largest fall in a barrier was 41 kJ/mol (13%). The reaction enthalpies moved by a mean of 0.1 kJ/mol (0.04%). That leaves out 1 whose repeat hadn't ended.", "doubts": ["Some of these results are doubtful; see the notes after them."], "products_less_reactants": {"enthalpy_at_298_K_kJ_per_mol": {"ωB97M-V": 428.5, "PBE0-D3(BJ)": 405.3, "r²SCAN-D4": 399.4, "ωB97M(2)": 423.5}, "agreement": "The 4 values agree on its sign. They span 29 kJ/mol, or 7% of ωB97M-V's.", "its_parts_kJ_per_mol": {"ωB97M-V electronic energy": 436.9, "spin–orbit shift": 0.0, "PBE0-D3(BJ) zero-point energy": -7.3, "heating to 298 K": -1.1}, "PBE0-D3(BJ)_entropy_at_298_K_J_per_mol_K": 214, "ωB97M-V_Gibbs_energy_at_1_bar_kJ_per_mol": {"298 K": 365, "500 K": 318, "700 K": 272}, "D3(BJ)_dispersion's_part_of_PBE0's_value_kJ_per_mol": 27.4}, "the_broken_bond_in_PBE0-D3(BJ)": {"ligand": "iPr-amd", "binds": "by 2 of its 2 possible donor atoms", "distances_Å": {"Fe–N": [2.032, 2.037]}, "sum_of_those_bonds'_orders": 0.7, "ligand's_intrinsic_charge_e": -0.6, "ligand's_Bader_charge_e": -0.65, "electronic_energy_to_part_the_unrelaxed_fragments_kJ_per_mol": 444, "their_relaxation_afterwards_kJ_per_mol": {"the rest": -1, "the ligand": -31}}, "ceilings_on_the_rate": {"method": "A rough ceiling, as no path was searched: the equilibrium constant, times the rate at which the two products would rejoin if every collision of hard spheres 5 Å across did so, and at most kT/h. A barrier to rejoining, a change of spin or the need to line up makes the real rate lower, perhaps by powers of ten. It's the forward rate alone, in the high-pressure limit, so a small molecule at a reactor's pressure can be far slower, and a surface far faster. The rates aren't checked against measurements, and an error of 10 kJ/mol changes one 8-fold at 300 °C. The methods share their entropies, whose error can be tenfold too, and isn't in the spread.", "200 °C": {"log10_of_the_rate_per_s": {"ωB97M-V": -26.2, "PBE0-D3(BJ)": -23.6, "r²SCAN-D4": -23.0, "ωB97M(2)": -25.6}, "spread_across_methods_in_powers_of_ten": 3.2, "in_ωB97M-V": {"set_by": "the products' parting", "ΔH_kJ_per_mol": 426, "log10_of_the_prefactor_of_exp(−ΔH/RT)_per_s": 20.9}}, "300 °C": {"log10_of_the_rate_per_s": {"ωB97M-V": -17.9, "PBE0-D3(BJ)": -15.7, "r²SCAN-D4": -15.2, "ωB97M(2)": -17.4}, "spread_across_methods_in_powers_of_ten": 2.6, "in_ωB97M-V": {"set_by": "the products' parting", "ΔH_kJ_per_mol": 425, "log10_of_the_prefactor_of_exp(−ΔH/RT)_per_s": 20.9}}, "400 °C": {"log10_of_the_rate_per_s": {"ωB97M-V": -12.0, "PBE0-D3(BJ)": -10.2, "r²SCAN-D4": -9.8, "ωB97M(2)": -11.6}, "spread_across_methods_in_powers_of_ten": 2.3, "in_ωB97M-V": {"set_by": "the products' parting", "ΔH_kJ_per_mol": 424, "log10_of_the_prefactor_of_exp(−ΔH/RT)_per_s": 20.9}}}, "species": [{"species": "Fe(iPr-amd)2", "name": "bis(N,N'-diisopropylacetamidinato)iron", "formula": "C16H34FeN4", "spin": "quintet", "⟨S²⟩_in_ωB97M-V": 6.017, "spins_tried": ["singlet", "triplet", "quintet"], "electronic_energies_of_other_low_spins_over_this_one_kJ_per_mol": {"triplet": {"ωB97M-V": 45.3, "PBE0-D3(BJ)": 59.5, "r²SCAN-D4": 41.4, "ωB97M(2)": 22.2}}, "starts_relaxed": {"by the learned potential": 70, "by DFT, until clearly higher": 5}, "in_PBE0-D3(BJ)": {"bonds_to_the_centre": [{"ligand": "iPr-amd", "count": 2, "binds": "by 2 of its 2 possible donor atoms", "distances_Å": {"Fe–N": [2.032, 2.037]}, "sum_of_those_bonds'_orders": 0.7, "ligand's_intrinsic_charge_e": -0.6}], "angles_degrees": {"N–Fe–N": [66, 130, 140]}, "centre's_charge_e": {"intrinsic": 1.2, "Bader": 1.3}, "centre's_intrinsic_spin_population": 3.67, "dipole_moment_D": 0.05, "highest_filled_level_eV": -4.99, "orbital_gap_eV": 4.72, "zero_point_energy_kJ_per_mol": 1279.6, "entropy_at_298_K_J_per_mol_K": 762, "strongest_harmonic_infrared_bands_[cm⁻¹,km/mol]": [[1460, 202], [1541, 190], [1565, 1090], [3039, 186], [3119, 392]], "atoms_Å": "Fe 0.000 0.000 0.000; C 1.042 0.381 -3.492; C 1.595 1.414 -2.524; C 3.087 1.200 -2.296; N 0.859 1.323 -1.289; C 0.757 2.294 -0.393; C 1.227 3.702 -0.604; N 0.191 1.885 0.734; C -0.200 2.766 1.804; C -0.040 2.034 3.126; C -1.638 3.241 1.620; H 1.153 -0.622 -3.071; H 1.569 0.414 -4.447; H -0.020 0.553 -3.671; H 1.455 2.403 -2.982; H 3.644 1.245 -3.235; H 3.493 1.954 -1.620; H 3.254 0.219 -1.843; H 2.007 3.948 0.119; H 1.625 3.852 -1.604; H 0.406 4.404 -0.447; H 0.452 3.650 1.827; H -0.337 2.665 3.966; H -0.663 1.137 3.132; H 0.996 1.722 3.271; H -2.310 2.379 1.600; H -1.947 3.902 2.432; H -1.757 3.777 0.676; C -2.973 -0.718 -2.017; C -2.764 -1.617 -0.810; C -3.797 -1.322 0.272; N -1.424 -1.421 -0.320; C -0.749 -2.292 0.417; C -1.194 -3.696 0.698; N 0.379 -1.785 0.894; C 1.385 -2.558 1.576; C 2.411 -3.105 0.589; C 2.055 -1.682 2.621; H -3.979 -0.835 -2.426; H -2.837 0.328 -1.732; H -2.248 -0.950 -2.799; H -2.902 -2.655 -1.144; H -3.665 -1.982 1.131; H -3.682 -0.293 0.620; H -4.815 -1.448 -0.104; H -0.428 -4.407 0.384; H -1.343 -3.833 1.771; H -2.122 -3.938 0.188; H 0.922 -3.409 2.095; H 3.184 -3.686 1.098; H 2.892 -2.277 0.062; H 1.937 -3.744 -0.159; H 2.511 -0.813 2.139; H 1.324 -1.317 3.344; H 2.835 -2.229 3.155"}}, {"species": "Fe(iPr-amd)", "name": "(N,N'-diisopropylacetamidinato)iron", "formula": "C8H17FeN2", "spin": "sextet", "⟨S²⟩_in_ωB97M-V": 8.759, "spins_tried": ["doublet", "quartet", "sextet"], "electronic_energies_of_other_low_spins_over_this_one_kJ_per_mol": {"broken-symmetry quartet (a mixture of spins, with ⟨S²⟩ = 4.11 in ωB97M-V)": {"ωB97M-V": 0.3, "PBE0-D3(BJ)": 29.1, "r²SCAN-D4": 19.3, "ωB97M(2)": 12.7}}, "starts_relaxed": {"by the learned potential": 82, "by DFT, until clearly higher": 5}, "in_PBE0-D3(BJ)": {"bonds_to_the_centre": [{"ligand": "iPr-amd", "count": 1, "binds": "by 2 of its 2 possible donor atoms", "distances_Å": {"Fe–N": [2.045, 2.05]}, "sum_of_those_bonds'_orders": 0.7, "ligand's_intrinsic_charge_e": -0.66}], "angles_degrees": {"N–Fe–N": [65]}, "centre's_charge_e": {"intrinsic": 0.66, "Bader": 0.6}, "centre's_intrinsic_spin_population": 4.64, "dipole_moment_D": 3.64, "highest_filled_level_eV": -4.2, "orbital_gap_eV": 2.92, "zero_point_energy_kJ_per_mol": 639.5, "entropy_at_298_K_J_per_mol_K": 509, "strongest_harmonic_infrared_bands_[cm⁻¹,km/mol]": [[1363, 120], [1458, 103], [1537, 95], [1557, 462], [3123, 164]], "atoms_Å": "Fe 0.000 0.000 0.000; C -0.293 3.256 -1.636; C 1.111 2.903 -1.176; C 1.555 3.810 -0.035; N 1.135 1.514 -0.787; C 2.221 0.757 -0.729; C 3.587 1.202 -1.157; N 1.980 -0.450 -0.239; C 2.963 -1.501 -0.153; C 2.683 -2.345 1.080; C 2.956 -2.361 -1.412; H -0.598 2.621 -2.469; H -1.005 3.109 -0.820; H -0.348 4.298 -1.953; H 1.787 3.064 -2.028; H 2.571 3.575 0.286; H 0.893 3.677 0.824; H 1.525 4.861 -0.333; H 4.028 0.475 -1.839; H 4.242 1.271 -0.286; H 3.562 2.172 -1.645; H 3.964 -1.064 -0.040; H 3.411 -3.153 1.175; H 1.687 -2.789 1.012; H 2.719 -1.734 1.983; H 3.704 -3.155 -1.351; H 3.164 -1.762 -2.301; H 1.974 -2.821 -1.542"}}, {"species": "iPr-amd", "name": "the neutral radical of the N,N'-diisopropylacetamidinato ligand", "formula": "C8H17N2", "smiles": "CC([N]C(C)C)=NC(C)C", "spin": "doublet", "⟨S²⟩_in_ωB97M-V": 0.785}], "notes_on_the_results": {"doubts": ["In ωB97M-V the broken-symmetry quartet (a mixture of spins, with ⟨S²⟩ = 4.11 in ωB97M-V) of Fe(iPr-amd) is only 0 kJ/mol higher, which is too little to be sure of its spin."]}, "run_times": ["search over shapes, conformers and spins, with the learned potential OrbMol-v2, 3 runs (27 to 55 atoms): 97 to 932 s each on 4 vCPUs (AMD EPYC).", "PBE0-D3(BJ) relaxations and vibrations, in the DFT code (55 atoms): 5,247 s on 32 vCPUs (AMD EPYC).", "single points in four functionals, with PBE0's charges and bond orders, in the DFT code, 2 runs (55 atoms): 834 to 886 s each on 32 vCPUs (AMD EPYC).", "PBE0-D3(BJ) relaxations and vibrations, in the DFT code (28 atoms): 1,879 s on 16 vCPUs (AMD EPYC).", "single points in four functionals, with PBE0's charges and bond orders, in the DFT code, 2 runs (28 atoms): 607 to 688 s each on 16 vCPUs (AMD EPYC).", "PBE0-D3(BJ) relaxations and vibrations, in the DFT code (27 atoms): 157 s on 8 vCPUs (AMD EPYC).", "single points in four functionals, with PBE0's charges and bond orders, in the DFT code (27 atoms): 99 s on 8 vCPUs (AMD EPYC).", "PBE0-D3(BJ) single points of the two unrelaxed fragments, in the DFT code (28 atoms): 50 s on 16 vCPUs (AMD EPYC)."]}